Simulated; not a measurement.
{"series": "on several surfaces: first AlMe₂(OiPr) monomer binds at X–H and loses Me as CH₄; and in this step N₂O puts one oxygen into the grafted atom's bond to Me", "what_changes": "the surface", "about": "These values are gathered from the members' own records, and the series may have further members that aren't given here. A pair of members is compared in the methods that have both. The methods disagree on it if two put it in opposite orders, each by more than any stated margin, and it's otherwise too close to tell if one is within that margin. Signs are counted likewise. A percentage is null where the mean size is within the margin. Agreement between methods doesn't show that they're right.", "quantities": [{"quantity": "the barrier from the lowest earlier minimum on the surface to the saddle, in eV", "methods_and_checks": ["Plane-wave PAW DFT on slabs in VASP 6.6.1, with no zero-point terms. A learned potential proposed the structures, r²SCAN+rVV10 converged them, and any other method is a single point on those. This sort of step hasn't been checked against measurements. Where 17 of our saddles' energies from the gas were set against experiments, mostly for small molecules on silicon and metals, r²SCAN+rVV10 was off by 0.38 eV on average (70% of their mean size), and too low in 16. On the same structures the error was 0.30 eV (55%) in rev-vdW-DF2, 0.28 eV (51%) in RPBE. These checks, and any counts of repeated searches, are from calculations in our DFT code, another code. On our DFT code's structures for 81 cases, VASP's barriers and energies differed from that code's by a mean 0.016 eV in r²SCAN+rVV10 (1.4% of their mean size), by 0.009 eV or less in HSE06-D3(BJ) and RPBE (under 1%), and by 0.031 eV in rev-vdW-DF2 (3%). In the 38 quickest of 64 cases that were repeated whole, r²SCAN+rVV10's values differed by a median 0.013 eV (1%). But three of those searches ended with another path or site, and had values up to fourfold, or 1.5 eV, apart. RPBE has no dispersion term, so can put a state that dispersion binds, as it does a large adsorbed molecule, far too high. The methods' agreement is therefore also counted without it."], "members": [{"member": "hydroxylated α-Al₂O₃(0001), with 15.3 bridging OH per nm²", "r²SCAN+rVV10": 1.42, "HSE06-D3(BJ)": 1.85, "rev-vdW-DF2": 1.32, "RPBE": 1.67}, {"member": "α-cristobalite SiO₂(101) with 4.9 single silanols per nm²", "r²SCAN+rVV10": 1.76, "HSE06-D3(BJ)": 2.07, "rev-vdW-DF2": 1.64, "RPBE": 1.87}], "agreement": {"margin": 0.03, "all methods but RPBE": {"on_each_member's_sign": {"agree": 2, "disagree": 0}, "on_each_pair's_order": {"agree": 1, "disagree": 0}}, "all methods": {"on_each_member's_sign": {"agree": 2, "disagree": 0}, "on_each_pair's_order": {"agree": 1, "disagree": 0}}, "HSE06-D3(BJ) against r²SCAN+rVV10": {"on_each_member's_sign": {"agree": 2, "disagree": 0}, "on_each_pair's_order": {"agree": 1, "disagree": 0}, "mean_difference": 0.37, "mean_absolute_difference_as_percent_of_the_mean_size": 23.3, "mean_absolute_difference_in_changes_between_members_as_percent_of_their_mean_size": 35.3}, "rev-vdW-DF2 against r²SCAN+rVV10": {"on_each_member's_sign": {"agree": 2, "disagree": 0}, "on_each_pair's_order": {"agree": 1, "disagree": 0}, "mean_difference": -0.11, "mean_absolute_difference_as_percent_of_the_mean_size": 6.9, "mean_absolute_difference_in_changes_between_members_as_percent_of_their_mean_size": 5.9}, "RPBE against r²SCAN+rVV10": {"on_each_member's_sign": {"agree": 2, "disagree": 0}, "on_each_pair's_order": {"agree": 1, "disagree": 0}, "mean_difference": 0.18, "mean_absolute_difference_as_percent_of_the_mean_size": 11.3, "mean_absolute_difference_in_changes_between_members_as_percent_of_their_mean_size": 41.2}}}, {"quantity": "the largest rise on the whole way from the reactants to the products, any desorption included, in eV", "methods_and_checks": ["Plane-wave PAW DFT on slabs in VASP 6.6.1, with no zero-point terms. A learned potential proposed the structures, r²SCAN+rVV10 converged them, and any other method is a single point on those. This sort of step hasn't been checked against measurements. Where 17 of our saddles' energies from the gas were set against experiments, mostly for small molecules on silicon and metals, r²SCAN+rVV10 was off by 0.38 eV on average (70% of their mean size), and too low in 16. On the same structures the error was 0.30 eV (55%) in rev-vdW-DF2, 0.28 eV (51%) in RPBE. These checks, and any counts of repeated searches, are from calculations in our DFT code, another code. On our DFT code's structures for 81 cases, VASP's barriers and energies differed from that code's by a mean 0.016 eV in r²SCAN+rVV10 (1.4% of their mean size), by 0.009 eV or less in HSE06-D3(BJ) and RPBE (under 1%), and by 0.031 eV in rev-vdW-DF2 (3%). In the 38 quickest of 64 cases that were repeated whole, r²SCAN+rVV10's values differed by a median 0.013 eV (1%). But three of those searches ended with another path or site, and had values up to fourfold, or 1.5 eV, apart. RPBE has no dispersion term, so can put a state that dispersion binds, as it does a large adsorbed molecule, far too high. The methods' agreement is therefore also counted without it."], "members": [{"member": "hydroxylated α-Al₂O₃(0001), with 15.3 bridging OH per nm²", "r²SCAN+rVV10": 1.42, "HSE06-D3(BJ)": 1.85, "rev-vdW-DF2": 1.32, "RPBE": 1.77}, {"member": "α-cristobalite SiO₂(101) with 4.9 single silanols per nm²", "r²SCAN+rVV10": 1.76, "HSE06-D3(BJ)": 2.07, "rev-vdW-DF2": 1.64, "RPBE": 1.97}], "agreement": {"margin": 0.03, "all methods but RPBE": {"on_each_member's_sign": {"agree": 2, "disagree": 0}, "on_each_pair's_order": {"agree": 1, "disagree": 0}}, "all methods": {"on_each_member's_sign": {"agree": 2, "disagree": 0}, "on_each_pair's_order": {"agree": 1, "disagree": 0}}, "HSE06-D3(BJ) against r²SCAN+rVV10": {"on_each_member's_sign": {"agree": 2, "disagree": 0}, "on_each_pair's_order": {"agree": 1, "disagree": 0}, "mean_difference": 0.37, "mean_absolute_difference_as_percent_of_the_mean_size": 23.3, "mean_absolute_difference_in_changes_between_members_as_percent_of_their_mean_size": 35.3}, "rev-vdW-DF2 against r²SCAN+rVV10": {"on_each_member's_sign": {"agree": 2, "disagree": 0}, "on_each_pair's_order": {"agree": 1, "disagree": 0}, "mean_difference": -0.11, "mean_absolute_difference_as_percent_of_the_mean_size": 6.9, "mean_absolute_difference_in_changes_between_members_as_percent_of_their_mean_size": 5.9}, "RPBE against r²SCAN+rVV10": {"on_each_member's_sign": {"agree": 2, "disagree": 0}, "on_each_pair's_order": {"agree": 1, "disagree": 0}, "mean_difference": 0.28, "mean_absolute_difference_as_percent_of_the_mean_size": 17.6, "mean_absolute_difference_in_changes_between_members_as_percent_of_their_mean_size": 41.2}}}, {"quantity": "the saddle's energy from the gas, in eV", "methods_and_checks": ["Plane-wave PAW DFT on slabs in VASP 6.6.1, with no zero-point terms. A learned potential proposed the structures, r²SCAN+rVV10 converged them, and any other method is a single point on those. This sort of step hasn't been checked against measurements. Where 17 of our saddles' energies from the gas were set against experiments, mostly for small molecules on silicon and metals, r²SCAN+rVV10 was off by 0.38 eV on average (70% of their mean size), and too low in 16. On the same structures the error was 0.30 eV (55%) in rev-vdW-DF2, 0.28 eV (51%) in RPBE. These checks, and any counts of repeated searches, are from calculations in our DFT code, another code. On our DFT code's structures for 81 cases, VASP's barriers and energies differed from that code's by a mean 0.016 eV in r²SCAN+rVV10 (1.4% of their mean size), by 0.009 eV or less in HSE06-D3(BJ) and RPBE (under 1%), and by 0.031 eV in rev-vdW-DF2 (3%). In the 38 quickest of 64 cases that were repeated whole, r²SCAN+rVV10's values differed by a median 0.013 eV (1%). But three of those searches ended with another path or site, and had values up to fourfold, or 1.5 eV, apart. RPBE has no dispersion term, so can put a state that dispersion binds, as it does a large adsorbed molecule, far too high. The methods' agreement is therefore also counted without it."], "members": [{"member": "hydroxylated α-Al₂O₃(0001), with 15.3 bridging OH per nm²", "r²SCAN+rVV10": 1.03, "HSE06-D3(BJ)": 1.47, "rev-vdW-DF2": 0.98, "RPBE": 1.77}, {"member": "α-cristobalite SiO₂(101) with 4.9 single silanols per nm²", "r²SCAN+rVV10": 1.46, "HSE06-D3(BJ)": 1.79, "rev-vdW-DF2": 1.39, "RPBE": 1.97}], "agreement": {"margin": 0.03, "all methods but RPBE": {"on_each_member's_sign": {"agree": 2, "disagree": 0}, "on_each_pair's_order": {"agree": 1, "disagree": 0}}, "all methods": {"on_each_member's_sign": {"agree": 2, "disagree": 0}, "on_each_pair's_order": {"agree": 1, "disagree": 0}}, "HSE06-D3(BJ) against r²SCAN+rVV10": {"on_each_member's_sign": {"agree": 2, "disagree": 0}, "on_each_pair's_order": {"agree": 1, "disagree": 0}, "mean_difference": 0.385, "mean_absolute_difference_as_percent_of_the_mean_size": 30.9, "mean_absolute_difference_in_changes_between_members_as_percent_of_their_mean_size": 25.6}, "rev-vdW-DF2 against r²SCAN+rVV10": {"on_each_member's_sign": {"agree": 2, "disagree": 0}, "on_each_pair's_order": {"agree": 1, "disagree": 0}, "mean_difference": -0.06, "mean_absolute_difference_as_percent_of_the_mean_size": 4.8, "mean_absolute_difference_in_changes_between_members_as_percent_of_their_mean_size": 4.7}, "RPBE against r²SCAN+rVV10": {"on_each_member's_sign": {"agree": 2, "disagree": 0}, "on_each_pair's_order": {"agree": 1, "disagree": 0}, "mean_difference": 0.625, "mean_absolute_difference_as_percent_of_the_mean_size": 50.2, "mean_absolute_difference_in_changes_between_members_as_percent_of_their_mean_size": 53.5}}}, {"quantity": "the adsorption energy, in eV", "methods_and_checks": ["Plane-wave PAW DFT on slabs in VASP 6.6.1, with no zero-point terms. A learned potential proposed the structures, r²SCAN+rVV10 converged them, and any other method is a single point on those. This sort of step hasn't been checked against measurements. Where 17 of our saddles' energies from the gas were set against experiments, mostly for small molecules on silicon and metals, r²SCAN+rVV10 was off by 0.38 eV on average (70% of their mean size), and too low in 16. On the same structures the error was 0.30 eV (55%) in rev-vdW-DF2, 0.28 eV (51%) in RPBE. These checks, and any counts of repeated searches, are from calculations in our DFT code, another code. On our DFT code's structures for 81 cases, VASP's barriers and energies differed from that code's by a mean 0.016 eV in r²SCAN+rVV10 (1.4% of their mean size), by 0.009 eV or less in HSE06-D3(BJ) and RPBE (under 1%), and by 0.031 eV in rev-vdW-DF2 (3%). In the 38 quickest of 64 cases that were repeated whole, r²SCAN+rVV10's values differed by a median 0.013 eV (1%). But three of those searches ended with another path or site, and had values up to fourfold, or 1.5 eV, apart. RPBE has no dispersion term, so can put a state that dispersion binds, as it does a large adsorbed molecule, far too high. The methods' agreement is therefore also counted without it."], "members": [{"member": "hydroxylated α-Al₂O₃(0001), with 15.3 bridging OH per nm²", "r²SCAN+rVV10": -0.39, "HSE06-D3(BJ)": -0.38, "rev-vdW-DF2": -0.34, "RPBE": 0.1}, {"member": "α-cristobalite SiO₂(101) with 4.9 single silanols per nm²", "r²SCAN+rVV10": -0.3, "HSE06-D3(BJ)": -0.28, "rev-vdW-DF2": -0.25, "RPBE": 0.1}], "agreement": {"margin": 0.03, "all methods but RPBE": {"on_each_member's_sign": {"agree": 2, "disagree": 0}, "on_each_pair's_order": {"agree": 1, "disagree": 0}}, "all methods": {"on_each_member's_sign": {"agree": 0, "disagree": 2}, "on_each_pair's_order": {"agree": 0, "disagree": 0, "too_close_to_tell": 1}}, "HSE06-D3(BJ) against r²SCAN+rVV10": {"on_each_member's_sign": {"agree": 2, "disagree": 0}, "on_each_pair's_order": {"agree": 1, "disagree": 0}, "mean_difference": 0.015, "mean_absolute_difference_as_percent_of_the_mean_size": 4.3, "mean_absolute_difference_in_changes_between_members_as_percent_of_their_mean_size": 11.1}, "rev-vdW-DF2 against r²SCAN+rVV10": {"on_each_member's_sign": {"agree": 2, "disagree": 0}, "on_each_pair's_order": {"agree": 1, "disagree": 0}, "mean_difference": 0.05, "mean_absolute_difference_as_percent_of_the_mean_size": 14.5, "mean_absolute_difference_in_changes_between_members_as_percent_of_their_mean_size": 0.0}, "RPBE against r²SCAN+rVV10": {"on_each_member's_sign": {"agree": 0, "disagree": 2}, "on_each_pair's_order": {"agree": 0, "disagree": 0, "too_close_to_tell": 1}, "mean_difference": 0.445, "mean_absolute_difference_as_percent_of_the_mean_size": 129.0, "mean_absolute_difference_in_changes_between_members_as_percent_of_their_mean_size": 100.0}}}, {"quantity": "the reaction energy, in eV", "methods_and_checks": ["Plane-wave PAW DFT on slabs in VASP 6.6.1, with no zero-point terms. A learned potential proposed the structures, r²SCAN+rVV10 converged them, and any other method is a single point on those. This sort of step hasn't been checked against measurements. Where 17 of our saddles' energies from the gas were set against experiments, mostly for small molecules on silicon and metals, r²SCAN+rVV10 was off by 0.38 eV on average (70% of their mean size), and too low in 16. On the same structures the error was 0.30 eV (55%) in rev-vdW-DF2, 0.28 eV (51%) in RPBE. These checks, and any counts of repeated searches, are from calculations in our DFT code, another code. On our DFT code's structures for 81 cases, VASP's barriers and energies differed from that code's by a mean 0.016 eV in r²SCAN+rVV10 (1.4% of their mean size), by 0.009 eV or less in HSE06-D3(BJ) and RPBE (under 1%), and by 0.031 eV in rev-vdW-DF2 (3%). In the 38 quickest of 64 cases that were repeated whole, r²SCAN+rVV10's values differed by a median 0.013 eV (1%). But three of those searches ended with another path or site, and had values up to fourfold, or 1.5 eV, apart. RPBE has no dispersion term, so can put a state that dispersion binds, as it does a large adsorbed molecule, far too high. The methods' agreement is therefore also counted without it."], "members": [{"member": "hydroxylated α-Al₂O₃(0001), with 15.3 bridging OH per nm²", "r²SCAN+rVV10": -3.24, "HSE06-D3(BJ)": -3.3, "rev-vdW-DF2": -3.05, "RPBE": -2.78}, {"member": "α-cristobalite SiO₂(101) with 4.9 single silanols per nm²", "r²SCAN+rVV10": -3.11, "HSE06-D3(BJ)": -3.19, "rev-vdW-DF2": -2.92, "RPBE": -2.76}], "agreement": {"margin": 0.03, "all methods but RPBE": {"on_each_member's_sign": {"agree": 2, "disagree": 0}, "on_each_pair's_order": {"agree": 1, "disagree": 0}}, "all methods": {"on_each_member's_sign": {"agree": 2, "disagree": 0}, "on_each_pair's_order": {"agree": 0, "disagree": 0, "too_close_to_tell": 1}}, "HSE06-D3(BJ) against r²SCAN+rVV10": {"on_each_member's_sign": {"agree": 2, "disagree": 0}, "on_each_pair's_order": {"agree": 1, "disagree": 0}, "mean_difference": -0.07, "mean_absolute_difference_as_percent_of_the_mean_size": 2.2, "mean_absolute_difference_in_changes_between_members_as_percent_of_their_mean_size": 15.4}, "rev-vdW-DF2 against r²SCAN+rVV10": {"on_each_member's_sign": {"agree": 2, "disagree": 0}, "on_each_pair's_order": {"agree": 1, "disagree": 0}, "mean_difference": 0.19, "mean_absolute_difference_as_percent_of_the_mean_size": 6.0, "mean_absolute_difference_in_changes_between_members_as_percent_of_their_mean_size": 0.0}, "RPBE against r²SCAN+rVV10": {"on_each_member's_sign": {"agree": 2, "disagree": 0}, "on_each_pair's_order": {"agree": 0, "disagree": 0, "too_close_to_tell": 1}, "mean_difference": 0.405, "mean_absolute_difference_as_percent_of_the_mean_size": 12.8, "mean_absolute_difference_in_changes_between_members_as_percent_of_their_mean_size": 84.6}}}]}